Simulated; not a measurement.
{"formula": "V4OF11", "space_group": "P1", "property": "band gap", "method": {"name": "HSE06, without phonons or spin–orbit coupling", "program": "dft", "known_error": "In our tests on seven magnetic oxides of Ti or V, HSE06's gap was 0.9 to 2.2 eV wider than the measured one."}, "notes": ["Whether the gap is direct is left open, since the calculated cell is nearly 4 copies of a smaller one, whose bands it folds together.", "Excitations within a partly filled d shell can absorb light far below this gap.", "The remaining notes are on the crystal's structure and ground state.", "r²SCAN+U can choose the wrong magnetic order, or give one to a crystal that really has none."], "caution": "The crystal's structure or ground state is in some doubt; see the notes after the results.", "structure": {"cell": {"a": 5.093, "b": 5.317, "c": 17.023, "alpha": 83.61, "beta": 81.5, "gamma": 61.84}, "sites": [["V", "1a", 0, 0, 0], ["V", "1a", 0.1046, 0.1292, 0.6315], ["V", "1a", 0.2394, 0.2546, 0.2497], ["V", "1a", 0.3666, 0.4115, 0.8817], ["V", "1a", 0.4842, 0.5057, 0.5026], ["V", "1a", 0.6173, 0.6298, 0.1255], ["V", "1a", 0.7534, 0.7805, 0.7531], ["V", "1a", 0.8605, 0.8799, 0.3758], ["O", "1a", 0.2778, 0.6797, 0.9371], ["O", "1a", 0.935, 0.9595, 0.7164], ["F", "1a", 0.0331, 0.0358, 0.2829], ["F", "1a", 0.0258, 0.4073, 0.1588], ["F", "1a", 0.0251, 0.4428, 0.6916], ["F", "1a", 0.1932, 0.8202, 0.5653], ["F", "1a", 0.2088, 0.8546, 0.0914], ["F", "1a", 0.2113, 0.2144, 0.9661], ["F", "1a", 0.25, 0.6742, 0.4101], ["F", "1a", 0.2697, 0.2946, 0.5378], ["F", "1a", 0.4479, 0.071, 0.8197], ["F", "1a", 0.4658, 0.1015, 0.3407], ["F", "1a", 0.4593, 0.4686, 0.2153], ["F", "1a", 0.4937, 0.9165, 0.667], ["F", "1a", 0.531, 0.5453, 0.788], ["F", "1a", 0.554, 0.9331, 0.1881], ["F", "1a", 0.6856, 0.3278, 0.0619], ["F", "1a", 0.6985, 0.7189, 0.4691], ["F", "1a", 0.7205, 0.3384, 0.5942], ["F", "1a", 0.7695, 0.7986, 0.0363], ["F", "1a", 0.7678, 0.1623, 0.9108], ["F", "1a", 0.7772, 0.1967, 0.4382], ["F", "1a", 0.9305, 0.5706, 0.315], ["F", "1a", 0.9744, 0.5824, 0.8424]], "relaxed_in": "r²SCAN+U (U = 1 eV on V)", "starting_structure": "a calculated one from the Materials Project"}, "values": {"band_gap_eV": 2.78, "gap_type": null, "least_direct_gap_eV": null, "sizes_of_the_largest_moments_within_atomic_spheres_μB": {"V": 1.54, "O": 0.17}}, "ground_state": {"method": "r²SCAN+U", "program": "dft", "energy_above_hull_meV_per_atom": 0, "band_gap_eV": 1.27, "magnetic_order": "ferromagnetic", "kind_of_order_is_decided_in_this_method": false}, "notes_on_the_results": {"notes": ["The remaining notes are on the crystal's structure and ground state.", "The magnetic order is undecided, since the lowest states are too close to rank with confidence."]}, "run_times": {"this_property": ["HSE06 single point with band energies (32 atoms, 16 k-points, bands at 4 k-points, spin-polarised): 5.2 min on 16 vCPUs (Intel Xeon)."]}}